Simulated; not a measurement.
{"formula": "PuSnBr5", "space_group": "P-1", "property": "Mössbauer parameters", "of": {"nucleus": "119Sn"}, "method": {"name": "r²SCAN+rVV10", "program": "dft", "known_error": "In our tests its isomer shifts missed 27 measured ones by 0.12 mm/s on average, and its splittings were typically a quarter off, and too large for tin(II)."}, "notes": ["The parameters are for atoms at rest. Velocities are for the γ ray of 23.87 keV. The splitting has the sign of eQVzz, for the excited level's tabulated quadrupole moment Q of −132 mb (Stone, IAEA, INDC(NDS)-0833, 2021).", "The hyperfine field rests on the calculated magnetic order, leaves out its orbital and dipolar parts, and isn't given as a value. At Sb in Pd₂MnSb it was 15% too large (Phys. Rev. C 13, OSTI 7362589).", "The isomer shift is against CaSnO₃ or SnO₂, from the density at the nucleus by a straight line that is fitted to the measured shifts of 27 sites. How well it ranks similar crystals hasn't been tested.", "Spin–orbit coupling is left out, which can move the gradients at and beside Pu and Sn. In our tests it moved some heavy elements' by next to nothing, and Bi's in Bi₂Se₃ by over half.", "The gradients are those of the magnetic state, whose order, uneven filling of the orbitals or slight distortion can give a site a gradient or an asymmetry that the structure's symmetry forbids.", "The remaining notes are on the crystal's structure and ground state.", "A partly filled 5f shell has several states in r²SCAN, and a calculation can end in one that is up to 0.1 eV per atom above the lowest, with another gap and another ranking of the magnetic orders.", "r²SCAN puts the filled 5f levels of plutonium too high and the empty ones too low, so the real gap may be much wider than r²SCAN's, as it was by 1.5 to 2 eV in our tests of three dioxides.", "r²SCAN+rVV10 can choose the wrong magnetic order, or give one to a crystal that really has none."], "caution": "The crystal's structure or ground state is in some doubt; see the notes after the results.", "values": {"sites": {"Sn": {"isomer_shift_mm_per_s": 3.96, "quadrupole_splitting_mm_per_s": 0.57, "Vzz_1e21_V_per_m2": -6.77, "asymmetry": 0.28, "Vzz_axis": "at 28° to its shortest bond (to Br)", "contact_hyperfine_field_T": null}}}, "structure": {"cell": {"a": 4.431, "b": 7.749, "c": 13.317, "alpha": 89.45, "beta": 88.9, "gamma": 89.86}, "sites": [["Pu", "2i", 0.2494, 0.4291, 0.347], ["Sn", "2i", 0.3466, 0.9246, 0.8554], ["Br", "2i", 0.2466, 0.3567, 0.7182], ["Br", "2i", 0.2512, 0.6883, 0.5163], ["Br", "2i", 0.2522, 0.8414, 0.0707], ["Br", "2i", 0.2587, 0.3622, 0.1294], ["Br", "2i", 0.2658, 0.0593, 0.3307]], "relaxed_in": "r²SCAN+rVV10", "starting_structure": "a calculated one from the Alexandria database"}, "ground_state": {"method": "r²SCAN+rVV10", "program": "dft", "energy_above_hull_meV_per_atom": null, "magnetic_order": "ferromagnetic", "kind_of_order_is_decided_in_this_method": false}, "notes_on_the_results": {"notes": ["At Sn the calculation gives a contact hyperfine field of −0.2 T, counted as positive along the crystal's net spin moment.", "By Löwdin's projections, Sn's valence shell holds 1.93 s and 1.48 p electrons, of which the p orbital along the axis of Vzz holds 0.54 electrons, and the two across it 0.47 each on average. These counts move charge from anions to cations, so they compare only between sites with like neighbours, and to about 0.03 electron. In our tests an imbalance of under 0.2 electron followed the gradient poorly. In a few test crystals an s electron was worth about +3.6 mm/s of shift, and a p electron −0.4.", "The remaining notes are on the crystal's structure and ground state.", "The crystal's relaxation began in space group P2_1/m with 14 atoms in the primitive cell, and didn't keep that symmetry.", "The ground state's moments on plutonium are the spins alone, without the orbital moments that spin–orbit coupling brings. The real moments on plutonium, and their order, may be quite different, or they may vanish.", "The magnetic order is undecided, since the lowest states are too close to rank with confidence.", "The crystal's relaxation moved far from the starting structure.", "The f electrons can settle in several states here, and a plain start needn't reach the lowest. So after a first relaxation and search of the magnetic orders, the DFT code searched for it, on coarse settings and with no symmetry imposed. The r²SCAN+rVV10 structure and order were then found again, starting from that search's orbitals. A lower state may still exist, as in a larger cell. The crystal isn't compared with competing phases, since their orbitals weren't searched in that way. The ground state wasn't run with spin–orbit coupling."]}, "run_times": {"this_property": ["r²SCAN+rVV10 single point with electric field gradients (14 atoms, 96 k-points, spin-polarised): 5.8 min on 4 vCPUs (Intel Xeon).", "r²SCAN+rVV10 single point (14 atoms, 96 k-points, spin-polarised): 9.0 min on 4 vCPUs (Intel Xeon).", "Together these used 59 vCPU-minutes."]}}